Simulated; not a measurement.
{"formula": "NaFeAs", "space_group": "P4/nmm", "property": "relaxed structure and formation energy", "method": {"name": "r²SCAN", "program": "dft", "known_error": "On compounds other than oxides and halides in our tests, it missed measured formation enthalpies by 0.06 eV per atom and volumes by 1.6% on average. Its competing phases and elements may have used any of our builds. Put on one zero, their energies agreed within 0.13 meV per atom in nine of ten, but about one magnetic run in fifty ended in another state."}, "notes": ["The hull is built from a list of measured and predicted phases of these elements, in the same method. Most of those were relaxed by a learned potential and then loosely by DFT, which in a few left the potential's cell as it was.", "In our tests the cohesive energies of 22 transition metals missed by 0.4 eV per atom on average, and a compound carries its elements' errors in proportion.", "The formation energy is relative to bcc Na, ferromagnetic bcc Fe and black As (not its usual form).", "r²SCAN puts the magnetic metals Cr, Fe and Co too low in energy beside many of their compounds, so one that has been made can seem unstable, most of all where that element is among its competing phases. In our tests, the formation energies of CoSb, Co₂P, Zr₂Co, HfCo₂, FeGe, FeSi and Cr₃Si lay about 0.1 to 0.2 eV per atom above measured ones, but those of Pt's alloys with Cr or Fe (CrPt₃, FePt, FePt₃ and Fe₃Pt) lay about as far below.", "Its gap is called direct or indirect in the zone of the magnetic cell, which is twice as large as the crystal's primitive cell and folds its bands.", "In square sheets of Fe in tetrahedra, r²SCAN gives moments that are too large, and often a gap. Real crystals with such sheets are mostly metals, with smaller moments or, as in FeSe and LiFeAs, no magnetic order.", "r²SCAN can choose the wrong magnetic order, or give one to a crystal that really has none."], "caution": "Some of these results are doubtful; see the notes after them.", "structure": {"origin_choice": 2, "cell": {"a": 4.044, "c": 6.919}, "sites": [["Na", "2c", 0.25, 0.25, 0.3514], ["Fe", "2a", 0.75, 0.25, 0], ["As", "2c", 0.25, 0.25, 0.7939]], "relaxed_in": "r²SCAN", "before_relaxation": {"source": "a calculated one from the Materials Project", "space_group": "P4/nmm", "origin_choice": 2, "cell": {"a": 3.877, "c": 7.322}, "sites": [["Na", "2c", 0.25, 0.25, 0.3572], ["Fe", "2a", 0.75, 0.25, 0], ["As", "2c", 0.25, 0.25, 0.7863]]}}, "values": {"formation_energy_eV_per_atom": -0.411, "energy_above_hull_meV_per_atom": 0, "cohesive_energy_eV_per_atom": 3.28, "band_gap_eV": 0.46, "gap_is_direct": false, "least_direct_gap_eV": 0.63, "density_g_per_cm3": 4.51, "volume_Å3_per_atom": 18.86, "magnetic_order": "antiferromagnetic", "kind_of_order_is_decided_in_this_method": true, "net_moment_μB_per_formula_unit": 0.0, "dimensions_of_bonding": 3, "is_polar": false, "nearest_neighbours_Å": {"Fe–As": 2.47, "Na–As": 3.03}, "neighbours": {"Na": "5 As (4 at 3.03 and 1 at 3.06 Å) and 4 Fe at 3.16 Å", "Fe": "4 As at 2.47 Å, 4 Fe at 2.86 Å and 4 Na at 3.16 Å [FeAs₄ tetrahedron]", "As": "4 Fe at 2.47 Å and 5 Na (4 at 3.03 and 1 at 3.06 Å)"}, "shortest_distances_of_other_pairs_Å": {"Na–Na": 3.52}, "lowest_mixture_of_other_formulas": [{"formula": "NaFe2As2", "space_group": "I4/mmm", "share_of_atoms": 0.667, "formation_energy_eV_per_atom": -0.305, "structure_is_from": "our own calculations"}, {"formula": "Na3As", "space_group": "P6_3/mmc", "share_of_atoms": 0.267, "formation_energy_eV_per_atom": -0.551, "structure_is_from": "the Materials Project"}, {"formula": "Fe", "share_of_atoms": 0.067}], "energy_above_that_mixture_meV_per_atom": -61}, "measured": ["The measured magnetic order is antiferromagnetic, in collinear stripes, doubling the cell along c, at 5 K, by neutron diffraction, on a single crystal (Li et al., arXiv:0905.0525, 2009).", "The measured ordered moment of its Fe atoms is about 0.1 μB, in the orthorhombic phase that forms on cooling (quoted by Song et al., arXiv:2101.08948, 2021).", "The measured Néel temperature is 42 K, in an orthorhombic phase that forms below 56 K, by neutron diffraction, on single crystals (Liu et al., arXiv:1603.07873, 2016).", "The measured direction of the moments is in the basal plane, at a low temperature, by neutron diffraction, on a single crystal (Li et al., arXiv:0905.0525, 2009).", "The measured resistivity is about 400 μΩ cm, in the basal plane, at 300 K, by four-probe measurement, on a single crystal (Spyrison et al., arXiv:1208.3646, 2012).", "The measured plasma energy is about 1.26 eV, in the basal plane, at room temperature, from a fit to optical conductivity, on a single crystal (Hu et al., arXiv:0907.0186, 2009).", "The measured work function is 2.45 eV, on the (001) face, by laser photoemission, on a cleaved crystal (Jung et al., arXiv:2101.11804, 2021).", "A real order can be non-collinear, or repeat over a longer distance than any of the few arrangements that are calculated.", "An ordered moment that is measured by neutrons includes the orbital part, and in an antiferromagnet is lowered by zero-point fluctuations of the spins, while a calculated one is the spin within a sphere."], "notes_on_the_results": {"notes": ["DFT reaches this structure both by itself and after a learned potential has taken the relaxation's first steps. No distortion of lower symmetry was looked for, except any that an order of spins or orbitals brings, so the crystal may be unstable against one.", "Through its 5 As, Na shares edges with 8 Na and 4 Fe, and corners with 4 Na (Na–As–Na 141°) and 12 Fe. Through its 4 As, Fe shares edges with 4 Na and 4 Fe, and corners with 12 Na and 4 Fe (Fe–As–Fe 110°).", "Learned potentials relaxed some other structures of this formula and put them higher, and DFT didn't calculate them, so one may still be lower.", "In its magnetic order, a distortion strains the crystal by up to 1.6%, which is averaged out in the structure that is given."]}, "run_times": {"relaxation_and_ground_state": ["r²SCAN single point, 3 runs (spin-polarised): from 10 s (6 atoms, 96 k-points) to 31 s (6 atoms, 294 k-points, light settings) on 4 vCPUs (AMD EPYC), summing to 60 s.", "r²SCAN relaxation, 4 runs (spin-polarised): from 10 s (6 atoms, 384 k-points, 7 steps) to 33 s (24 atoms, 100 k-points, 6 steps) on 16 vCPUs (AMD EPYC), summing to 81 s.", "r²SCAN relaxation, 3 runs (6 atoms): from 5 s (128 k-points, spin-polarised, 2 steps) to 13 s (384 k-points, 7 steps) on 4 vCPUs (AMD EPYC), summing to 26 s.", "r²SCAN single point, 21 runs: from 4 s (6 atoms, 72 k-points, spin-polarised) to 19 s (12 atoms, 147 k-points, spin-polarised, light settings) on 4 vCPUs (AMD EPYC), summing to 3.7 min.", "r²SCAN single point, 9 runs (spin-polarised): from 7 s (12 atoms, 192 k-points, light settings) to 38 s (24 atoms, 216 k-points, light settings) on 16 vCPUs (AMD EPYC), summing to 2.2 min.", "r²SCAN single point with band energies, 3 runs (12 atoms, 200 k-points, spin-polarised): from 9 s (bands at 21 k-points) to 17 s (bands at 108 k-points) on 16 vCPUs (AMD EPYC), summing to 35 s.", "Together these used 87 vCPU-minutes."]}}